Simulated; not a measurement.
{"formula": "ZnGa4As4S", "space_group": "R3m", "property": "spin–orbit splittings at the band edges", "method": {"name": "r²SCAN with spin–orbit coupling", "program": "dft", "known_error": "In our tests on 11 semiconductors with no atom heavier than tellurium, r²SCAN's split-off energies were typically 5% under the measured ones (in Carrier and Wei, arXiv:cond-mat/0403409), while its gaps are usually too narrow, and its spin splittings have had only one test against measurement (Sakano et al., arXiv:1205.3005)."}, "notes": ["The bands, and so the gap, were made self-consistent with spin–orbit coupling, with no atom moved."], "structure": {"cell": {"a": 3.977, "c": 48.605}, "sites": [["Zn", "3a", 0, 0, 0], ["Ga", "3a", 0, 0, 0.1994], ["Ga", "3a", 0, 0, 0.3978], ["Ga", "3a", 0, 0, 0.6003], ["Ga", "3a", 0, 0, 0.7985], ["As", "3a", 0, 0, 0.1486], ["As", "3a", 0, 0, 0.5495], ["As", "3a", 0, 0, 0.7477], ["As", "3a", 0, 0, 0.9505], ["S", "3a", 0, 0, 0.3501]], "relaxed_in": "r²SCAN", "starting_structure": "a calculated one, made by putting other elements into a structure from the Materials Project or the Crystallography Open Database and relaxing it with the learned potential PET-OMat"}, "values": {"r²SCAN_gap_without_the_coupling_eV": 1.04, "r²SCAN_gap_with_the_coupling_eV": 0.94, "valence_top_at": "Γ", "conduction_bottom_at": "Γ", "valence_spin_splitting_meV": 0, "valence_spin_splitting_coefficient_α_eV_Å": "under 0.05", "conduction_spin_splitting_meV": 0, "conduction_spin_splitting_coefficient_α_eV_Å": 0.11}, "ground_state": {"method": "r²SCAN", "program": "dft", "energy_above_hull_meV_per_atom": 22, "magnetic_order": "none"}, "notes_on_the_results": {"notes": ["Without the coupling, neither edge is a threefold level that lies clear of the other bands, so no split-off energy is given.", "Spins at the valence edge: the band's two branches lie within 1 meV of each other. Near Γ they have no splitting that is linear in k, or one with a coefficient under 0.05 eV Å.", "Spins at the conduction edge: the band's two branches lie within 1 meV of each other. Near Γ they part by 2αk, with a linear coefficient α of 0.11 eV Å across [0 0 1] and next to nothing along it. The spins circle round the point at right angles to k, in Rashba's pattern. Their component along any one axis makes up at most 50% of their squared length, with each direction of k weighted by its splitting squared. By the same measure, Rashba's pattern makes up 100%.", "The remaining notes are on the crystal's structure and ground state.", "At its size, the gap in r²SCAN is typically 20 to 40% too narrow, by our tests, and can be under half the real one."]}, "run_times": {"this_property": ["r²SCAN+SOC single point with band energies (10 atoms, 49 k-points, with a search for the band edges over many further k-points): 90 s on 16 vCPUs (AMD EPYC)."]}}